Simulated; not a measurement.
{"formula": "BaSr11", "space_group": "P4/mmm", "property": "magnetic moments under pressure", "method": {"name": "r²SCAN, from cells of slightly less and more volume with the shape and atoms relaxed, at 0 K", "program": "dft", "known_error": "In our tests of r²SCAN on three strongly magnetic metals, the net moment's fall with pressure was within 12% of the measured one in two of them, but three times too small in YFe₂, and in 29 crystals whose d ln m/d ln V was 1 or more, another meta-GGA found no magnetic order in half, and typically differed by a factor of two in the rest."}, "caution": "Some of these results are doubtful; see the notes after them.", "values": {"hydrostatic_bulk_modulus_GPa": 11.7}, "structure": {"cell": {"a": 6.153, "c": 18.459}, "sites": [["Ba", "1a", 0, 0, 0], ["Sr", "1c", 0.5, 0.5, 0], ["Sr", "2e", 0, 0.5, 0.5], ["Sr", "2g", 0, 0, 0.3353], ["Sr", "2h", 0.5, 0.5, 0.3358], ["Sr", "4i", 0, 0.5, 0.171]], "relaxed_in": "r²SCAN", "starting_structure": "a guess, made by putting other elements into another crystal's structure, and relaxing or resizing it with learned potentials"}, "ground_state": {"method": "r²SCAN", "program": "dft", "energy_above_hull_meV_per_atom": 11, "magnetic_order": "ferromagnetic"}, "notes_on_the_results": {"notes": ["With 2% less and more volume (steps of 0.02 in ln V), and the shape and atoms relaxed, in the same magnetic order, the pressure changes by +0.24 and −0.23 GPa, which is a bulk modulus of 11.7 GPa. Each 1% of volume changes a by 0.37% and c by 0.25%.", "The integral of the spin density's size, which is 0.29 μB per atom, changes by −0.03% when squeezed and by −0.28% when stretched, so d ln m/d ln V is −0.06. The net moment changes by −0.039 and +0.027 μB per formula unit.", "Its elastic constants didn't settle whether the structure is mechanically stable, and these results are for it with its symmetry kept.", "The remaining notes are on the crystal's structure and ground state.", "DFT often gives a metal weak moments that the real one lacks, so this one's may not be real."]}, "run_times": {"this_property": ["r²SCAN relaxation in a fixed cell, 7 runs (12 atoms, 128 k-points, spin-polarised): from 44 s to 72 s (both of those: 2 steps) on 16 vCPUs, summing to 6.2 min."]}}